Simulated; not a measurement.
{"formula": "CrHfTiO6", "space_group": "P4_2nm", "property": "Bader charges", "method": {"name": "r²SCAN+U (U = 1 eV on Cr and 1.4 eV on Ti), with Bader's analysis of the density", "program": "our DFT code", "known_error": "In our tests on over 100 crystals, our DFT code's and VASP's mean charges of an element differed by 0.01 e in the median, and by about 0.3 e at most, in perchlorates, where our DFT code's match a calculation with all the electrons."}, "notes": ["A Bader charge is not an oxidation state: in a salt it's usually smaller, and in an alloy it also counts how the atoms share the space.", "Our own script averages the atoms' charges, and gives any maximum of the density on a bond between two like atoms of a non-metal or metalloid to those atoms.", "The values leave out spin–orbit coupling.", "The remaining notes are on the crystal's structure and ground state.", "r²SCAN+U can choose the wrong magnetic order, or give one to a crystal that really has none."], "structure": {"cell": {"a": 4.616, "c": 9.126}, "sites": [["Cr", "2a", 0, 0, 0], ["Hf", "2a", 0, 0, 0.3308], ["Ti", "2a", 0, 0, 0.6694], ["O", "4c", 0.1859, 0.1859, 0.8353], ["O", "4c", 0.2013, 0.2013, 0.1562], ["O", "4c", 0.2083, 0.2083, 0.506]], "relaxed_in": "r²SCAN+U (U = 1 eV on Cr and 1.4 eV on Ti)", "starting_structure": "a calculated one from the Alexandria database"}, "values": {"mean_charges_e": {"Cr": 2.12, "Hf": 2.74, "Ti": 2.42, "O": -1.21}, "mean_basin_volumes_Å3": {"Cr": 6.9, "Hf": 9.8, "Ti": 6.9, "O": 12.3}}, "ground_state": {"method": "r²SCAN+U", "program": "our DFT code", "energy_above_hull_meV_per_atom": 90, "magnetic_order": "ferromagnetic"}, "notes_on_the_results": {"notes": ["The remaining notes are on the crystal's structure and ground state.", "In our tests on oxides of tetravalent or pentavalent Cr, so narrow a gap in r²SCAN with a U was typically a quarter of HSE06's. So it may be several times too narrow, though the only one that we could set against measurement was too wide."]}, "run_times": {"this_property": ["Our DFT code, r²SCAN+U single point with Bader charges (18 atoms, 196 k-points, spin-polarised): 93 s on 4 vCPUs (AMD EPYC)."]}}